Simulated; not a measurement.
{"formula": "Co2FeSnO6", "space_group": "R3", "property": "magnetic ground state among collinear orders", "method": {"name": "r²SCAN+U (U = 2.3 eV on Co and 2.5 eV on Fe)", "program": "dft", "known_error": "On oxides and halides with a U in our tests, it told rightly whether a magnet has a net moment or is an antiferromagnet in 158 of 184, missed measured ordered moments by 0.3 μB on average, and gave an order to 10 of 11 that really have none. Its competing phases and elements may have used any of our builds. Put on one zero, their energies agreed within 0.13 meV per atom in nine of ten, but about one magnetic run in fifty ended in another state."}, "notes": ["The moments are spins alone, and a site's is that within a sphere whose radius is about 0.4 of its atom's shortest bond.", "A label such as Co1 counts that element's sites, in the structure's order.", "The values with spin–orbit coupling rest on a further run, with no atom moved and the spins started along c. All the others leave it out.", "In our tests on oxides, the gap in r²SCAN with a U missed measured ones by 0.5 eV on average, and was about as often too wide as too narrow."], "caution": "Some of these results are doubtful; see the notes after them.", "values": {"magnetic_order": "ferrimagnetic", "kind_of_order_is_decided_in_this_method": true, "net_moment_μB_per_formula_unit": 2.0, "magnetisation_T": 0.23, "site_moments_μB": {"Co1": -0.05, "Co2": -2.53, "Fe": 3.98, "O1": 0.06, "O2": 0.08}, "with_spin_orbit": {"sizes_of_spin_moments_μB": {"Co": {"from": 0.05, "to": 2.53}, "Fe": 3.97}, "net_spin_moment_μB_per_formula_unit": 2.0}, "without_it_on_the_same_k_points": {"sizes_of_spin_moments_μB": {"Co": {"from": 0.05, "to": 2.53}, "Fe": 3.98}, "net_spin_moment_μB_per_formula_unit": 2.0}, "list_of_orders": [{"order": "the ground state's order (spins opposed in all of the Co2–Fe pairs at 2.89 Å and all at 3.40 Å)", "energy_meV_per_magnetic_atom": -34}, {"order": "spins opposed in none of the Co2–Fe pairs at 2.89 Å and all at 3.40 Å", "energy_meV_per_magnetic_atom": -25}, {"order": "spins opposed in none of the Co2–Fe pairs at 2.89 Å and 2/3 at 3.40 Å", "energy_meV_per_magnetic_atom": -17.4}, {"order": "spins opposed in all of the Co2–Fe pairs at 2.89 Å and 2/3 at 3.40 Å", "energy_meV_per_magnetic_atom": -10.9}, {"order": "parallel spins", "energy_meV_per_magnetic_atom": 0}]}, "structure": {"cell": {"a": 5.094, "c": 13.772}, "sites": [["Co", "3a", 0, 0, 0], ["Co", "3a", 0, 0, 0.4843], ["Fe", "3a", 0, 0, 0.6951], ["Sn", "3a", 0, 0, 0.2019], ["O", "9b", 0.0125, 0.3677, 0.2622], ["O", "9b", 0.0435, 0.6731, 0.7565]], "relaxed_in": "r²SCAN+U (U = 2.3 eV on Co and 2.5 eV on Fe)", "starting_structure": "a calculated one from the Alexandria database"}, "ground_state": {"method": "r²SCAN+U", "program": "dft", "energy_above_hull_meV_per_atom": 84}, "notes_on_the_results": {"notes": ["By their coarse meshes of k-points, the list's energies can be several meV off.", "Spins are opposed in all of the Co2–Fe pairs at 2.90 Å and in all at 3.39 Å.", "This is the lowest state found from 15 collinear starts. The list's distances and energies, per magnetic atom, are from rougher runs with fewer k-points, on the structure relaxed from parallel spins. With the two compared states relaxed and with the full k-points, this state lies 35 meV per magnetic atom below parallel spins. The list leaves out further states, from −8.7 up. The atoms that count as magnetic here are half of the Co and all of the Fe.", "The electrons with a U may settle in several states, and this is the lowest that a search found in this cell. A run that starts from free atoms' orbitals, with high parallel spins, ends instead in a metal. That lies 85 meV per atom above the lowest state that a search of the orbitals finds, with both on a starting guess that a learned potential had relaxed and DFT hadn't."]}}